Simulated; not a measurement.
{"formula": "RbTlAgF6", "space_group": "C2", "property": "refractive index and optical absorption", "method": {"name": "r²SCAN by independent particles, moved to HSE06's gap, without excitons, local fields, phonons or spin–orbit coupling", "program": "dft", "known_error": "We have no test on magnets, and in our tests on 54 other crystals with direct gaps over 1.2 eV, it missed the refractive index measured below the gap by 3% on average."}, "notes": ["The onsets share the error of HSE06's gap. We have no test on such magnets, and in our tests on 44 magnetic insulators of 3d metals HSE06 missed the measured gap by 0.7 eV on average.", "Coordinates of k are in the reciprocal axes of the conventional cell.", "The remaining notes are on the crystal's structure and ground state.", "r²SCAN can choose the wrong magnetic order, or give one to a crystal that really has none."], "caution": "Some of these results are doubtful; see the notes after them.", "structure": {"cell": {"a": 6.139, "b": 9.863, "c": 5.916, "beta": 92.45}, "sites": [["Rb", "2a", 0, 0, 0], ["Tl", "2b", 0, 0.664, 0.5], ["Ag", "2b", 0, 0.3225, 0.5], ["F", "4c", 0.1398, 0.4866, 0.6841], ["F", "4c", 0.1681, 0.7934, 0.7313], ["F", "4c", 0.1881, 0.1749, 0.6804]], "relaxed_in": "r²SCAN", "starting_structure": "a calculated one from the Alexandria database"}, "values": {"refractive_index_at_long_wavelengths": 1.51, "electronic_permittivity": 2.29, "refractive_index_at_589_nm": 1.54, "refractive_index_at_589_nm_by_polarisation": {"at 36° from c": 1.45, "at 39° from a": 1.56, "along b": 1.59}, "birefringence_at_long_wavelengths": 0.115, "birefringence_at_589_nm": 0.134, "abbe_number": 28, "onset_of_direct_absorption_at_1_per_μm_eV": 3.13, "onset_above_band_gap_eV": 0.03, "onset_of_direct_absorption_at_10_per_μm_eV": 4.93, "direct_absorption_at_589_nm_per_μm": 0, "efficiency_of_an_ideal_solar_cell_0.5_μm_thick_by_direct_absorption_percent": 0.9}, "ground_state": {"method": "r²SCAN", "program": "dft", "energy_above_hull_meV_per_atom": 59, "magnetic_order": "ferromagnetic", "kind_of_order_is_decided_in_this_method": false}, "notes_on_the_results": {"notes": ["Every transition is moved up by 1.81 eV, which makes the least direct gap 3.13 eV, as in HSE06. The band gap in HSE06 is 3.10 eV, and without phonons nothing is absorbed between the two.", "The transition across r²SCAN's least direct gap, at the zone-boundary point k = (0, 1, 0.5), is weak: its Kane energy 2|p|²/m is 0.01 eV, as a mean over polarisations. No transition at that point up to 3.0 eV higher has a mean Kane energy of 1 eV.", "Some polarisation reaches 1 per μm at 3.13 eV, but from 3.30 to 4.13 eV none does, and only at 4.82 eV do they all. The first polarisation lies along a and the last at 28° from c, 59° apart. In between, the strongest absorption falls back to 0.00 per μm, at 3.45 eV.", "Up to 10 eV, the mean ε₂, smoothed by 0.1 eV, has 5 peaks, of which the lowest in energy and the most prominent are 0.55 at 5.0 eV, 2.1 at 5.6 eV, 1.6 at 6.1 eV and 1.6 at 8.0 eV.", "Sunlight (AM1.5G) offers 1.4 mA/cm² above the band gap of 3.10 eV, of which a film 500 nm thick on a mirror, with no reflection at its front, absorbs 0.4. With only the radiative loss of a perfect absorber with that gap, a film's efficiency would be 0.9%. That is as uncertain as the absorption near the edge.", "The shift exceeds the gap that it corrects, so the strength of the absorption near the edge is uncertain. Where that absorption is strong, the index is uncertain too, even at long wavelengths. In a magnet one shift for all transitions is crude, and those within an ion's own shell, which colour many such crystals, are missing. If p, d or f levels of Tl form a band edge, spin–orbit coupling mixes them, which can brighten a weak or forbidden transition, though not one that parity forbids, and can shrink the spread between polarisations.", "A weaker band lies below the main absorption, and the onset at 1 per μm may be either's.", "The remaining notes are on the crystal's structure and ground state.", "The magnetic order is undecided, since the lowest states are too close to rank with confidence.", "Without a U, the gap in r²SCAN of a compound with moments on an open d shell can be several times too narrow."]}, "run_times": {"this_property": ["HSE06 single point with band energies (9 atoms, 45 k-points, bands at 5 k-points, spin-polarised): 34 s on 16 vCPUs (Intel Xeon).", "r²SCAN single point with independent-particle optics (9 atoms, 240 k-points, 120-point k-mesh for the optics, 77 bands, k·p interpolation between the k-points, spin-polarised): 50 s on 16 vCPUs (Intel Xeon).", "r²SCAN single point with independent-particle optics (9 atoms, 240 k-points, 1 k-point for the optics, 14 empty bands, spin-polarised): 31 s on 16 vCPUs (Intel Xeon).", "Together these used 31 vCPU-minutes."]}}